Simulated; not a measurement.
{"formula": "Na2PdCl4", "space_group": "P4/ncc", "property": "phonon spectrum", "method": {"name": "harmonic phonons by finite displacements in r²SCAN", "program": "Our DFT code for the forces and phonopy 4.13 for the interpolation, with our own scripts for the force constants and sums", "known_error": "In our tests of r²SCAN on insulators without moments, the highest optical frequency at Γ, without any longitudinal shift, was typically 1.3% from the measured one (91 crystals) and the entropy at 298 K 1.2% (62), with nine in ten within about 6 and 4%, but one soft polar mode was 30% too low."}, "notes": ["The force constants are from frozen waves at 6 distinct wavevectors, on a superlattice that is at least 14 Å across.", "The LO–TO splitting is from Born charges and ε∞ found by perturbation theory in our DFT code with r²SCAN.", "The optical frequencies at Γ are without the shift of the longitudinal modes.", "The sums over the modes are given whether or not the crystal survives to each temperature, and leave out anharmonicity and thermal expansion.", "An instability between the calculated wavevectors could be missed, as could a weak one to a uniform strain.", "The Debye temperature is that of a Debye spectrum with the same mean frequency, and can lie far from the usual one, which rests on the sound waves.", "The dispersion's lines are in the reciprocal axes of the conventional cell, and run from Γ up to the wave that doubles the primitive cell. A point with * is interpolated, which is least sure for the lowest branches, and can make a real mode imaginary. At ζ = 0 the longitudinal modes have their shift for that direction.", "The remaining notes are on the crystal's structure and ground state.", "In our tests on compounds of Rh, Ir, Pd, Pt or Au with oxygen or a halogen, the gap in r²SCAN was typically 30 to 50% narrower than HSE06's, which may itself be too wide."], "caution": "The crystal's structure or ground state is in some doubt; see the notes after the results.", "values": {"has_imaginary_modes": false, "highest_frequency_cm-1": 333, "optical_frequencies_at_gamma_cm-1": [46, 46, 46, 48, 49, 49, 54, 59, 59, 69, 69, 74, 81, 81, 81, 91, 91, 97, 98, 107, 108, 109, 111, 114, 114, 121, 121, 122, 124, 129, 129, 129, 132, 153, 154, 157, 157, 158, 158, 160, 162, 166, 169, 169, 169, 172, 172, 174, 175, 178, 188, 194, 194, 197, 197, 199, 199, 203, 208, 210, 210, 215, 215, 216, 227, 262, 264, 264, 271, 290, 292, 295, 297, 313, 313, 314, 314, 319, 319, 322, 322], "highest_longitudinal_frequency_at_gamma_cm-1": 332, "frequencies_at_zone_boundary_cm-1": {"X": [27, 27, 38, 38, 45, 45, 50, 50, 51, 51, 63, 63, 67, 67, 68, 68, 82, 82, 88, 88, 100, 100, 103, 103, 104, 104, 113, 113, 132, 132, 135, 135, 136, 136, 138, 138, 147, 147, 153, 153, 156, 156, 158, 158, 162, 162, 171, 171, 175, 175, 181, 181, 183, 183, 183, 183, 197, 197, 200, 200, 209, 209, 215, 215, 217, 217, 222, 222, 264, 264, 265, 265, 291, 291, 296, 296, 315, 315, 315, 315, 319, 319, 328, 328], "M": [28, 28, 41, 41, 48, 48, 49, 49, 53, 53, 60, 60, 64, 64, 70, 70, 77, 77, 83, 83, 92, 92, 112, 112, 112, 112, 117, 117, 134, 134, 138, 138, 140, 140, 149, 149, 149, 149, 149, 149, 149, 149, 156, 156, 157, 157, 169, 169, 170, 170, 173, 173, 182, 182, 183, 183, 197, 197, 203, 203, 205, 205, 216, 216, 218, 218, 228, 228, 265, 265, 266, 266, 291, 291, 296, 296, 312, 312, 313, 313, 317, 317, 333, 333], "Z": [32, 32, 32, 32, 53, 53, 60, 60, 63, 63, 63, 63, 66, 66, 70, 70, 70, 70, 83, 83, 105, 105, 105, 105, 115, 115, 122, 122, 122, 122, 123, 123, 130, 130, 134, 134, 149, 149, 155, 155, 159, 159, 159, 159, 167, 167, 170, 170, 173, 173, 173, 173, 179, 179, 192, 192, 192, 192, 201, 201, 213, 213, 213, 213, 221, 221, 224, 224, 262, 262, 268, 268, 291, 291, 294, 294, 314, 314, 314, 314, 319, 319, 319, 319], "A": [39, 39, 39, 39, 53, 53, 53, 53, 54, 54, 54, 54, 79, 79, 79, 79, 79, 79, 79, 79, 105, 105, 105, 105, 107, 107, 107, 107, 132, 132, 132, 132, 134, 134, 134, 134, 153, 153, 153, 153, 159, 159, 159, 159, 165, 165, 165, 165, 168, 168, 168, 168, 189, 189, 189, 189, 199, 199, 199, 199, 213, 213, 213, 213, 219, 219, 219, 219, 265, 265, 265, 265, 293, 293, 293, 293, 312, 312, 312, 312, 325, 325, 325, 325], "R": [43, 43, 43, 43, 46, 46, 46, 46, 61, 61, 61, 61, 76, 76, 76, 76, 81, 81, 81, 81, 93, 93, 93, 93, 116, 116, 116, 116, 132, 132, 132, 132, 138, 138, 138, 138, 146, 146, 146, 146, 158, 158, 158, 158, 168, 168, 168, 168, 170, 170, 170, 170, 190, 190, 190, 190, 198, 198, 198, 198, 212, 212, 212, 212, 219, 219, 219, 219, 265, 265, 265, 265, 293, 293, 293, 293, 317, 317, 317, 317, 320, 320, 320, 320]}, "dispersion_cm-1": {"(ζ, 0, 0)": {"ζ = 0": [0, 0, 0, 46, 46, 47, 48, 49, 49, 54, 59, 60, 69, 69, 74, 81, 81, 81, 91, 91, 97, 98, 107, 108, 109, 111, 114, 114, 121, 122, 124, 129, 129, 129, 132, 132, 153, 154, 157, 157, 157, 160, 162, 166, 167, 169, 169, 169, 172, 173, 174, 175, 178, 188, 194, 195, 197, 197, 199, 199, 203, 208, 210, 215, 215, 216, 222, 227, 262, 264, 264, 271, 290, 292, 295, 297, 313, 314, 314, 315, 319, 322, 322, 332], "ζ = 1/4*": [14, 20, 27, 41, 45, 45, 49, 49, 50, 56, 61, 63, 65, 66, 71, 77, 81, 85, 88, 95, 95, 97, 100, 108, 108, 113, 113, 115, 119, 126, 127, 129, 135, 136, 138, 139, 148, 149, 153, 155, 157, 159, 160, 162, 166, 167, 170, 171, 172, 176, 176, 177, 178, 187, 189, 190, 196, 198, 199, 202, 207, 208, 213, 213, 217, 218, 220, 225, 263, 264, 264, 269, 290, 291, 295, 296, 314, 315, 315, 315, 319, 321, 324, 331], "ζ = 1/2": [27, 27, 38, 38, 45, 45, 50, 50, 51, 51, 63, 63, 67, 67, 68, 68, 82, 82, 88, 88, 100, 100, 103, 103, 104, 104, 113, 113, 132, 132, 135, 135, 136, 136, 138, 138, 147, 147, 153, 153, 156, 156, 158, 158, 162, 162, 171, 171, 175, 175, 181, 181, 183, 183, 183, 183, 197, 197, 200, 200, 209, 209, 215, 215, 217, 217, 222, 222, 264, 264, 265, 265, 291, 291, 296, 296, 315, 315, 315, 315, 319, 319, 328, 328]}, "(ζ, ζ, 0)": {"ζ = 0": [0, 0, 0, 46, 46, 47, 48, 49, 49, 54, 59, 60, 69, 69, 74, 81, 81, 81, 91, 91, 97, 98, 107, 108, 109, 111, 114, 114, 121, 122, 124, 129, 129, 129, 132, 132, 153, 154, 157, 157, 157, 160, 162, 166, 167, 169, 169, 169, 172, 173, 174, 175, 178, 188, 194, 195, 197, 197, 199, 199, 203, 208, 210, 215, 215, 216, 222, 227, 262, 264, 264, 271, 290, 292, 295, 297, 313, 314, 314, 315, 319, 322, 322, 332], "ζ = 1/4*": [18, 19, 42, 43, 43, 46, 48, 49, 52, 54, 54, 64, 65, 67, 68, 71, 84, 85, 86, 88, 94, 95, 100, 107, 111, 113, 115, 116, 124, 131, 132, 133, 133, 135, 144, 144, 144, 145, 151, 156, 157, 157, 158, 159, 161, 167, 170, 171, 171, 172, 177, 177, 179, 184, 186, 186, 197, 198, 200, 202, 206, 208, 211, 214, 217, 221, 224, 225, 263, 264, 265, 268, 291, 291, 295, 296, 314, 314, 314, 315, 317, 318, 327, 333], "ζ = 1/2": [28, 28, 41, 41, 48, 48, 49, 49, 53, 53, 60, 60, 64, 64, 70, 70, 77, 77, 83, 83, 92, 92, 112, 112, 112, 112, 117, 117, 134, 134, 138, 138, 140, 140, 149, 149, 149, 149, 149, 149, 149, 149, 156, 156, 157, 157, 169, 169, 170, 170, 173, 173, 182, 182, 183, 183, 197, 197, 203, 203, 205, 205, 216, 216, 218, 218, 228, 228, 265, 265, 266, 266, 291, 291, 296, 296, 312, 312, 313, 313, 317, 317, 333, 333]}, "(0, 0, ζ)": {"ζ = 0": [0, 0, 0, 46, 46, 46, 48, 49, 49, 54, 59, 59, 69, 69, 74, 81, 81, 81, 91, 91, 97, 98, 107, 109, 110, 111, 114, 114, 121, 121, 124, 124, 129, 129, 129, 132, 153, 154, 157, 157, 157, 157, 160, 162, 166, 169, 169, 169, 172, 172, 174, 175, 185, 188, 194, 194, 197, 197, 199, 203, 208, 210, 210, 215, 215, 216, 227, 232, 262, 264, 264, 271, 290, 292, 295, 297, 313, 313, 314, 314, 319, 319, 322, 322], "ζ = 1/4*": [17, 17, 34, 43, 43, 49, 52, 54, 54, 57, 61, 61, 69, 69, 72, 75, 79, 79, 88, 90, 96, 96, 111, 112, 112, 113, 117, 118, 119, 119, 126, 127, 128, 128, 131, 133, 151, 155, 158, 158, 158, 158, 160, 164, 164, 166, 166, 170, 170, 174, 174, 175, 181, 186, 193, 193, 196, 196, 200, 202, 211, 211, 214, 215, 215, 218, 225, 230, 262, 263, 266, 270, 290, 292, 294, 296, 313, 313, 314, 314, 319, 319, 321, 321], "ζ = 1/2": [32, 32, 32, 32, 53, 53, 60, 60, 63, 63, 63, 63, 66, 66, 70, 70, 70, 70, 83, 83, 105, 105, 105, 105, 115, 115, 122, 122, 122, 122, 123, 123, 130, 130, 134, 134, 149, 149, 155, 155, 159, 159, 159, 159, 167, 167, 170, 170, 173, 173, 173, 173, 179, 179, 192, 192, 192, 192, 201, 201, 213, 213, 213, 213, 221, 221, 224, 224, 262, 262, 268, 268, 291, 291, 294, 294, 314, 314, 314, 314, 319, 319, 319, 319]}}, "density_of_states": {"bin_width_cm-1": 20, "percent_of_modes": [0, 3, 9, 8, 7, 7, 9, 9, 11, 8, 9, 2, 0, 5, 5, 7, 3]}, "mean_frequency_cm-1": 164, "mean_frequency_by_element_cm-1": {"Na": 147, "Pd": 149, "Cl": 175}, "debye_temperature_of_the_mean_frequency_K": 314, "widest_gap_cm-1": 30, "branch_groups": [{"branches": 68, "range_cm-1": [0, 232], "kinetic_energy_percent": {"Cl": 52, "Na": 35, "Pd": 13}}, {"branches": 4, "range_cm-1": [262, 271], "kinetic_energy_percent": {"Cl": 99}}, {"branches": 4, "range_cm-1": [290, 297], "kinetic_energy_percent": {"Cl": 99}}, {"branches": 8, "range_cm-1": [312, 333], "kinetic_energy_percent": {"Cl": 56, "Pd": 43}}], "zero_point_energy_meV_per_atom": 30.4, "vibrational_free_energy_meV_per_atom": {"50 K": 30, "100 K": 25, "200 K": 4, "298 K": -28, "600 K": -169, "1000 K": -415}, "vibrational_entropy_J_per_K_mol_atoms": {"50 K": 4.9, "100 K": 13.3, "200 K": 26.6, "298 K": 35.7, "600 K": 52.5, "1000 K": 65.1}, "isochoric_heat_capacity_J_per_K_mol_atoms": {"50 K": 8.1, "100 K": 16.0, "200 K": 21.8, "298 K": 23.4, "600 K": 24.5, "1000 K": 24.8}, "isochoric_specific_heat_at_298_K_J_per_g_K": 0.557, "mean_on_site_force_constant_N_per_m": {"Na": 33, "Pd": 220, "Cl": 80}, "rms_displacement_along_one_axis_at_298_K_Å": {"Na": 0.175, "Pd": 0.136, "Cl": 0.158}, "rms_displacement_along_one_axis_at_0_K_Å": {"Na": 0.077, "Pd": 0.045, "Cl": 0.063}, "rms_displacement_by_axis_at_298_K_Å": {"Na": {"c": 0.167, "perpendicular to c": 0.178}, "Pd": {"c": 0.142, "perpendicular to c": 0.133}, "Cl": {"c": 0.178, "perpendicular to c": 0.147}}}, "structure": {"origin_choice": 2, "cell": {"a": 9.597, "c": 7.437}, "sites": [["Na", "8f", 0.0571, 0.9429, 0.25], ["Pd", "4c", 0.25, 0.25, 0.0663], ["Cl", "16g", 0.0144, 0.1947, 0.0707]], "relaxed_in": "r²SCAN", "starting_structure": "a measured one from the Crystallography Open Database"}, "ground_state": {"method": "r²SCAN", "program": "our DFT code", "energy_above_hull_meV_per_atom": 0, "magnetic_order": "none"}, "notes_on_the_results": {"notes": ["The zone's boundary is listed only where a wave doubles the cell. The softest mode there has 54% of its kinetic energy on Cl, 30% on Pd and 16% on Na, and moves the atoms mostly along c. Cl moves furthest.", "The remaining notes are on the crystal's structure and ground state.", "Only estimates put some other structures of this formula higher, so one may still be lower. They rest on stored DFT results in ABINIT's r²SCAN, shifted by a fit to the scale of our DFT code's r²SCAN. Only the shift depends on structures that a learned potential relaxed."]}, "run_times": {"this_property": ["Our DFT code, r²SCAN single point (28 atoms, 64 k-points): 89 s on 4 vCPUs (Intel Xeon).", "Our DFT code, r²SCAN single point, 53 runs: from 31 s (28 atoms, 64 k-points) to 3.4 min (56 atoms, 32 k-points) on 16 vCPUs (Intel Xeon), summing to 84 min.", "Our DFT code, r²SCAN DFPT permittivity and Born charges with their ground state (28 atoms, 54 k-points, further k-points of its own for the field's response): 62 s on 16 vCPUs (Intel Xeon).", "phonopy, phonon spectrum and thermal properties from given force constants (28 atoms): 4 s on 4 vCPUs (AMD EPYC).", "phonopy, phonon density of states from given force constants (28 atoms): 3 s on 4 vCPUs (AMD EPYC).", "phonopy, phonon dispersion from given force constants (28 atoms): 3 s on 4 vCPUs (AMD EPYC).", "Together these used 23 vCPU-hours."]}}